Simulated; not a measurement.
{"formula": "CdS", "space_group": "P6_3mc", "property": "quasiparticle band gap", "method": {"name": "G₀W₀ from r²SCAN, without phonons or spin–orbit coupling, but for the values that name the coupling", "program": "dft", "known_error": "In our tests on 44 semiconductors without heavy atoms, none an oxide, G₀W₀ from r²SCAN missed the measured band gap by 0.15 eV on average, and was more often too wide."}, "notes": ["For the gap with spin–orbit coupling, each band edge is moved as the coupling moves it in r²SCAN.", "The DFT code gives the quasiparticle levels, and our own scripts extrapolate them in plane waves and k-points and interpolate them onto a denser mesh of k-points."], "structure": {"cell": {"a": 4.146, "c": 6.731}, "sites": [["Cd", "2b", "1/3", "2/3", 0], ["S", "2b", "1/3", "2/3", 0.3773]], "relaxed_in": "r²SCAN+rVV10", "starting_structure": "a measured one from the Crystallography Open Database"}, "values": {"band_gap_eV": 2.48, "gap_type": "direct", "valence_top_at": "Γ", "conduction_bottom_at": "Γ", "least_direct_gap_eV": 2.48, "numerical_error_eV": 0.06, "quasiparticle_weight_at_valence_top": 0.77, "quasiparticle_weight_at_conduction_bottom": 0.81, "gap_between_the_same_states_in_r²SCAN_eV": 1.67, "gap_between_the_same_states_with_bare_exchange_eV": 7.9, "band_gap_with_spin_orbit_eV": 2.47, "least_direct_gap_with_spin_orbit_eV": 2.47}, "measured": ["The measured band gap is 2.58 eV, at 1.3 K, taken here to be of the form with space group P6_3mc (quoted by Meyer, thesis, 2003).", "A measured gap includes the effects of vibrations and of spin–orbit coupling, which usually narrow it, and an optical one is lower again by the exciton's binding. Where the gap is indirect, a value that isn't said to be direct or indirect may be the lowest direct gap.", "Measured: band gap 2.42 eV (wurtzite, at Γ).", "Measured: band gap 2.4 eV (bulk).", "Measured: band gap 2.42 eV.", "Measured: band gap 2.42 eV (bulk).", "Measured: band gap 2.5 eV (wurtzite).", "Measured: band gap 2.4 eV (295 K)."], "ground_state": {"method": "r²SCAN+rVV10", "program": "dft", "energy_above_hull_meV_per_atom": 0, "band_gap_eV": 1.61, "magnetic_order": "none"}, "notes_on_the_results": {"notes": ["G₀W₀ starts from r²SCAN without rVV10, whose gap on this structure is 1.67 eV.", "On 144 k-points, with the screening and the empty bands cut off at 100 eV, G₀W₀'s gap is an unconverged 2.27 eV. Extrapolating the mesh, from 64 and 144 points, changes that by +0.03 eV. Extrapolating the basis, by runs with harder PAW files and cutoffs of up to 400 eV on a coarser mesh, and by a remainder that is fitted to higher cutoffs in small cells, changes it by +0.19 eV. The numerical error is about ±0.06 eV, mostly from the basis.", "Spin–orbit coupling changes r²SCAN's gap by under 0.02 eV."]}, "run_times": {"this_property": ["G₀W₀@r²SCAN quasiparticle energies with their ground state, 6 runs (4 atoms): from 7 s (2×2×2 k-mesh, 253 bands, 100 eV screening cutoff) to 10 min (2×2×2 k-mesh, 1,846 bands, 400 eV screening cutoff) on 4 vCPUs (Intel Xeon), summing to 17 min.", "r²SCAN+rVV10 single point with band energies (4 atoms, 144 k-points, bands at 23 k-points): 4 s on 4 vCPUs (Intel Xeon).", "r²SCAN single point, 2 runs (4 atoms): 2 s (144 k-points) and 5 s (486 k-points) on 4 vCPUs (Intel Xeon).", "r²SCAN single point with band energies, 2 runs (4 atoms, 144 k-points): 3 s (bands at 3 k-points) and 7 s (bands at 64 k-points) on 4 vCPUs (Intel Xeon).", "r²SCAN+SOC single point with band energies (4 atoms, 144 k-points, with a search for the band edges): 9 s on 16 vCPUs (Intel Xeon).", "Together these used 72 vCPU-minutes."]}}